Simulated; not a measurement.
{"formula": "Sr2PtH6", "space_group": "Cmce", "property": "electric field gradients and quadrupole couplings", "method": {"name": "r²SCAN", "program": "dft", "known_error": "In our tests on 74 crystals, 83 quadrupole couplings of various elements lay typically 10% from the measured ones, and within 25% four times in five, though small ones can be far off."}, "notes": ["The gradients are for atoms at rest. Vzz is the tensor's principal value of largest size. A coupling is the size of eQVzz/h, for the isotope's tabulated quadrupole moment Q (Stone, IAEA, INDC(NDS)-0833, 2021). A site's number counts its element's sites in the structure's order.", "Spin–orbit coupling is left out, which can move the gradients at and beside Pt. In our tests it moved some heavy elements' by next to nothing, and Bi's in Bi₂Se₃ by over half.", "Our tests had no ²H.", "The remaining notes are on the crystal's structure and ground state.", "The gap in r²SCAN is typically 20 to 30% too narrow, by our tests."], "values": {"sites": {"Sr": {"Vzz_1e21_V_per_m2": 0.64, "asymmetry": 0.15, "isotope": "87Sr", "quadrupole_coupling_size_MHz": 4.72, "highest_NQR_line_MHz": 0.786}, "Pt": {"Vzz_1e21_V_per_m2": null}, "H1": {"Vzz_1e21_V_per_m2": 1.15, "asymmetry": 0.02, "Vzz_axis": "along a (towards a neighbouring Pt)", "isotope": "2H", "quadrupole_coupling_size_MHz": 0.08, "highest_NQR_line_MHz": 0.06}, "H2": {"Vzz_1e21_V_per_m2": 0.027, "asymmetry": 0.0, "Vzz_axis": "along a", "isotope": "2H", "quadrupole_coupling_size_MHz": 0.0018, "highest_NQR_line_MHz": 0.0014}, "H3": {"Vzz_1e21_V_per_m2": 0.83, "asymmetry": 0.03, "Vzz_axis": "towards a neighbouring Pt", "isotope": "2H", "quadrupole_coupling_size_MHz": 0.058, "highest_NQR_line_MHz": 0.044}}}, "structure": {"cell": {"a": 13.767, "b": 5.621, "c": 5.621}, "sites": [["Sr", "8d", 0.3544, 0, 0], ["Pt", "4a", 0, 0, 0], ["H", "8d", 0.1199, 0, 0], ["H", "8e", 0.25, 0.2494, 0.25], ["H", "8f", 0, 0.2119, 0.7878]], "relaxed_in": "r²SCAN", "starting_structure": "a calculated one from the Materials Project"}, "ground_state": {"method": "r²SCAN", "program": "dft", "energy_above_hull_meV_per_atom": 0, "magnetic_order": "none"}, "notes_on_the_results": {"notes": ["In 10²¹ V/m², Vzz comes out as +53.6 (asymmetry 0.28) at Pt. That isn't given as a value, since it's what is left of large parts that cancel, on which our codes have disagreed."]}, "run_times": {"this_property": ["r²SCAN single point with electric field gradients (18 atoms, 200 k-points): 16 s on 4 vCPUs (Intel Xeon)."]}}